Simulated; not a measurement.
{"series": "on several surfaces: N₂H₄ dissociates at its N–N bond", "what_changes": "the surface", "about": "These values are gathered from the members' own records, and the series may have further members that aren't given here. A pair of members is compared in the methods that have both. The methods disagree on it if two put it in opposite orders, each by more than any stated margin, and it's otherwise too close to tell if one is within that margin. Signs are counted likewise. A percentage is null where the mean size is within the margin. Agreement between methods doesn't show that they're right.", "quantities": [{"quantity": "the barrier from the lowest earlier minimum on the surface to the saddle, in eV", "methods_and_checks": [{"for": ["bare Ag(111)", "bare Al(111)", "bare Au(111)", "bare Cu(100)", "bare Cu(110)", "bare Cu(111)", "bare Ir(111)", "bare Mo(110)", "bare Nb(110)", "bare Pt(111)", "bare Re(0001)", "bare Rh(111)", "bare Ru(0001)", "bare Ta(110)", "bare W(110)"], "about": "Plane-wave PAW DFT on slabs in the DFT code, with no zero-point terms. A learned potential proposed the structures, r²SCAN+rVV10 converged them, and any other method is a single point on those. This sort of step missed our check against measurements. Against 10 barriers from the gas to the dissociation of H₂, CH₄ and NH₃ on elemental metals, derived from experiments, r²SCAN+rVV10 was off by 0.34 eV on average (55% of their mean size), and too low in 9. Of 24 differences over 0.3 eV between those cases, r²SCAN+rVV10 had the right sign in 24, and was off by 0.26 eV (35%) on average. Most of the references are for a rigid face, where ours relaxes. That of H₂ on Ru is on the way in from the gas, where ours is a later saddle. No precursor was checked. RPBE has no dispersion term, so can put a state that dispersion binds, as it does a large adsorbed molecule, far too high. The methods' agreement is therefore also counted without it."}, {"for": ["bare Ni(111)", "bare Pd(111)", "bare Ti(0001)"], "about": "Plane-wave PAW DFT on slabs in the DFT code, with no zero-point terms. A learned potential proposed the structures, r²SCAN+rVV10 converged them, and any other method is a single point on those. This sort of step missed our check against measurements. Against 10 barriers from the gas to the dissociation of H₂, CH₄ and NH₃ on elemental metals, derived from experiments, r²SCAN+rVV10 was off by 0.34 eV on average (55% of their mean size), and too low in 9. Of 24 differences over 0.3 eV between those cases, r²SCAN+rVV10 had the right sign in 24, and was off by 0.26 eV (35%) on average. Most of the references are for a rigid face, where ours relaxes. That of H₂ on Ru is on the way in from the gas, where ours is a later saddle. No precursor was checked. The methods' agreement is therefore also counted without them."}], "members": [{"member": "bare Ag(111)", "r²SCAN+rVV10": 1.27, "rev-vdW-DF2": 1.23, "RPBE": 1.26}, {"member": "bare Al(111)", "note": "Its own record lists a doubt.", "r²SCAN+rVV10": 0.51, "rev-vdW-DF2": 0.41, "RPBE": 0.59}, {"member": "bare Au(111)", "r²SCAN+rVV10": 1.42, "rev-vdW-DF2": 1.4, "RPBE": 1.6}, {"member": "bare Cu(100)", "r²SCAN+rVV10": 0.86, "rev-vdW-DF2": 0.8, "RPBE": 0.77}, {"member": "bare Cu(110)", "note": "Its own record lists a doubt.", "r²SCAN+rVV10": 0.86, "rev-vdW-DF2": 0.78, "RPBE": 0.78}, {"member": "bare Cu(111)", "r²SCAN+rVV10": 0.88, "rev-vdW-DF2": 0.82, "RPBE": 0.83}, {"member": "bare Ir(111)", "r²SCAN+rVV10": 0.35, "rev-vdW-DF2": 0.25, "RPBE": 0.22}, {"member": "bare Mo(110)", "r²SCAN+rVV10": 0.4, "rev-vdW-DF2": 0.28, "RPBE": 0.28}, {"member": "bare Nb(110)", "r²SCAN+rVV10": 0.28, "rev-vdW-DF2": 0.34, "RPBE": 0.5}, {"member": "bare Ni(111)", "r²SCAN+rVV10": 0.64, "rev-vdW-DF2": 0.52, "RPBE": 0.51}, {"member": "bare Pd(111)", "note": "Its own record lists a doubt.", "r²SCAN+rVV10": 0.94, "rev-vdW-DF2": 0.86, "RPBE": 1.02}, {"member": "bare Pt(111)", "note": "Its own record lists a doubt.", "r²SCAN+rVV10": 0.71, "rev-vdW-DF2": 0.68, "RPBE": 0.86}, {"member": "bare Re(0001)", "r²SCAN+rVV10": 0.39, "rev-vdW-DF2": 0.3, "RPBE": 0.28}, {"member": "bare Rh(111)", "note": "Its own record lists a doubt.", "r²SCAN+rVV10": 0.49, "rev-vdW-DF2": 0.39, "RPBE": 0.34}, {"member": "bare Ru(0001)", "r²SCAN+rVV10": 0.4, "rev-vdW-DF2": 0.31, "RPBE": 0.29}, {"member": "bare Ta(110)", "r²SCAN+rVV10": 0.23, "rev-vdW-DF2": 0.32, "RPBE": 0.49}, {"member": "bare Ti(0001)", "note": "Only a part of the step has a saddle."}, {"member": "bare W(110)", "r²SCAN+rVV10": 0.36, "rev-vdW-DF2": 0.25, "RPBE": 0.25}], "agreement": {"margin": 0.03, "rev-vdW-DF2 against r²SCAN+rVV10": {"on_each_member's_sign": {"agree": 17, "disagree": 0}, "on_each_pair's_order": {"agree": 114, "disagree": 7, "too_close_to_tell": 15}, "mean_difference": -0.0618, "mean_absolute_difference_as_percent_of_the_mean_size": 12.3, "mean_absolute_difference_in_changes_between_members_as_percent_of_their_mean_size": 16.0}, "RPBE against r²SCAN+rVV10": {"on_each_member's_sign": {"agree": 17, "disagree": 0}, "on_each_pair's_order": {"agree": 107, "disagree": 15, "too_close_to_tell": 14}, "mean_difference": -0.00706, "mean_absolute_difference_as_percent_of_the_mean_size": 18.7, "mean_absolute_difference_in_changes_between_members_as_percent_of_their_mean_size": 39.5}}}, {"quantity": "the largest rise on the whole way from the reactants to the products, any desorption included, in eV", "methods_and_checks": [{"for": ["bare Ag(111)", "bare Al(111)", "bare Au(111)", "bare Cu(100)", "bare Cu(110)", "bare Cu(111)", "bare Ir(111)", "bare Mo(110)", "bare Nb(110)", "bare Pt(111)", "bare Re(0001)", "bare Rh(111)", "bare Ru(0001)", "bare Ta(110)", "bare W(110)"], "about": "Plane-wave PAW DFT on slabs in the DFT code, with no zero-point terms. A learned potential proposed the structures, r²SCAN+rVV10 converged them, and any other method is a single point on those. This sort of step missed our check against measurements. Against 10 barriers from the gas to the dissociation of H₂, CH₄ and NH₃ on elemental metals, derived from experiments, r²SCAN+rVV10 was off by 0.34 eV on average (55% of their mean size), and too low in 9. Of 24 differences over 0.3 eV between those cases, r²SCAN+rVV10 had the right sign in 24, and was off by 0.26 eV (35%) on average. Most of the references are for a rigid face, where ours relaxes. That of H₂ on Ru is on the way in from the gas, where ours is a later saddle. No precursor was checked. RPBE has no dispersion term, so can put a state that dispersion binds, as it does a large adsorbed molecule, far too high. The methods' agreement is therefore also counted without it."}, {"for": ["bare Ni(111)", "bare Pd(111)", "bare Ti(0001)"], "about": "Plane-wave PAW DFT on slabs in the DFT code, with no zero-point terms. A learned potential proposed the structures, r²SCAN+rVV10 converged them, and any other method is a single point on those. This sort of step missed our check against measurements. Against 10 barriers from the gas to the dissociation of H₂, CH₄ and NH₃ on elemental metals, derived from experiments, r²SCAN+rVV10 was off by 0.34 eV on average (55% of their mean size), and too low in 9. Of 24 differences over 0.3 eV between those cases, r²SCAN+rVV10 had the right sign in 24, and was off by 0.26 eV (35%) on average. Most of the references are for a rigid face, where ours relaxes. That of H₂ on Ru is on the way in from the gas, where ours is a later saddle. No precursor was checked. The methods' agreement is therefore also counted without them."}], "members": [{"member": "bare Ag(111)", "r²SCAN+rVV10": 1.27, "rev-vdW-DF2": 1.28, "RPBE": 1.36}, {"member": "bare Al(111)", "note": "Its own record lists a doubt.", "r²SCAN+rVV10": 0.51, "rev-vdW-DF2": 0.41, "RPBE": 0.59}, {"member": "bare Au(111)", "r²SCAN+rVV10": 1.42, "rev-vdW-DF2": 1.4, "RPBE": 1.6}, {"member": "bare Cu(100)", "r²SCAN+rVV10": 0.86, "rev-vdW-DF2": 0.8, "RPBE": 0.77}, {"member": "bare Cu(110)", "note": "Its own record lists a doubt.", "r²SCAN+rVV10": 0.86, "rev-vdW-DF2": 0.78, "RPBE": 0.78}, {"member": "bare Cu(111)", "r²SCAN+rVV10": 0.88, "rev-vdW-DF2": 0.82, "RPBE": 0.87}, {"member": "bare Ir(111)", "r²SCAN+rVV10": 0.35, "rev-vdW-DF2": 0.25, "RPBE": 0.22}, {"member": "bare Mo(110)", "r²SCAN+rVV10": 0.4, "rev-vdW-DF2": 0.28, "RPBE": 0.28}, {"member": "bare Nb(110)", "r²SCAN+rVV10": 0.28, "rev-vdW-DF2": 0.34, "RPBE": 0.5}, {"member": "bare Ni(111)", "r²SCAN+rVV10": 0.64, "rev-vdW-DF2": 0.52, "RPBE": 0.51}, {"member": "bare Pd(111)", "note": "Its own record lists a doubt.", "r²SCAN+rVV10": 0.94, "rev-vdW-DF2": 0.86, "RPBE": 1.02}, {"member": "bare Pt(111)", "note": "Its own record lists a doubt.", "r²SCAN+rVV10": 0.71, "rev-vdW-DF2": 0.68, "RPBE": 0.86}, {"member": "bare Re(0001)", "r²SCAN+rVV10": 0.39, "rev-vdW-DF2": 0.3, "RPBE": 0.28}, {"member": "bare Rh(111)", "note": "Its own record lists a doubt.", "r²SCAN+rVV10": 0.49, "rev-vdW-DF2": 0.39, "RPBE": 0.34}, {"member": "bare Ru(0001)", "r²SCAN+rVV10": 0.4, "rev-vdW-DF2": 0.31, "RPBE": 0.29}, {"member": "bare Ta(110)", "r²SCAN+rVV10": 0.23, "rev-vdW-DF2": 0.32, "RPBE": 0.49}, {"member": "bare Ti(0001)", "note": "Its value was withheld."}, {"member": "bare W(110)", "r²SCAN+rVV10": 0.36, "rev-vdW-DF2": 0.25, "RPBE": 0.25}], "agreement": {"margin": 0.03, "rev-vdW-DF2 against r²SCAN+rVV10": {"on_each_member's_sign": {"agree": 17, "disagree": 0}, "on_each_pair's_order": {"agree": 114, "disagree": 7, "too_close_to_tell": 15}, "mean_difference": -0.0588, "mean_absolute_difference_as_percent_of_the_mean_size": 12.0, "mean_absolute_difference_in_changes_between_members_as_percent_of_their_mean_size": 17.0}, "RPBE against r²SCAN+rVV10": {"on_each_member's_sign": {"agree": 17, "disagree": 0}, "on_each_pair's_order": {"agree": 107, "disagree": 15, "too_close_to_tell": 14}, "mean_difference": 0.00118, "mean_absolute_difference_as_percent_of_the_mean_size": 19.1, "mean_absolute_difference_in_changes_between_members_as_percent_of_their_mean_size": 40.5}}}, {"quantity": "the saddle's energy from the gas, in eV", "methods_and_checks": [{"for": ["bare Ag(111)", "bare Al(111)", "bare Au(111)", "bare Cu(100)", "bare Cu(110)", "bare Cu(111)", "bare Ir(111)", "bare Mo(110)", "bare Nb(110)", "bare Pt(111)", "bare Re(0001)", "bare Rh(111)", "bare Ru(0001)", "bare Ta(110)", "bare W(110)"], "about": "Plane-wave PAW DFT on slabs in the DFT code, with no zero-point terms. A learned potential proposed the structures, r²SCAN+rVV10 converged them, and any other method is a single point on those. This sort of step missed our check against measurements. Against 10 barriers from the gas to the dissociation of H₂, CH₄ and NH₃ on elemental metals, derived from experiments, r²SCAN+rVV10 was off by 0.34 eV on average (55% of their mean size), and too low in 9. Of 24 differences over 0.3 eV between those cases, r²SCAN+rVV10 had the right sign in 24, and was off by 0.26 eV (35%) on average. Most of the references are for a rigid face, where ours relaxes. That of H₂ on Ru is on the way in from the gas, where ours is a later saddle. No precursor was checked. RPBE has no dispersion term, so can put a state that dispersion binds, as it does a large adsorbed molecule, far too high. The methods' agreement is therefore also counted without it."}, {"for": ["bare Ni(111)", "bare Pd(111)", "bare Ti(0001)"], "about": "Plane-wave PAW DFT on slabs in the DFT code, with no zero-point terms. A learned potential proposed the structures, r²SCAN+rVV10 converged them, and any other method is a single point on those. This sort of step missed our check against measurements. Against 10 barriers from the gas to the dissociation of H₂, CH₄ and NH₃ on elemental metals, derived from experiments, r²SCAN+rVV10 was off by 0.34 eV on average (55% of their mean size), and too low in 9. Of 24 differences over 0.3 eV between those cases, r²SCAN+rVV10 had the right sign in 24, and was off by 0.26 eV (35%) on average. Most of the references are for a rigid face, where ours relaxes. That of H₂ on Ru is on the way in from the gas, where ours is a later saddle. No precursor was checked. The methods' agreement is therefore also counted without them."}], "members": [{"member": "bare Ag(111)", "r²SCAN+rVV10": 0.53, "rev-vdW-DF2": 0.66, "RPBE": 1.36}, {"member": "bare Al(111)", "note": "Its own record lists a doubt.", "r²SCAN+rVV10": -0.41, "rev-vdW-DF2": -0.44, "RPBE": 0.22}, {"member": "bare Au(111)", "r²SCAN+rVV10": 0.55, "rev-vdW-DF2": 0.66, "RPBE": 1.51}, {"member": "bare Cu(100)", "r²SCAN+rVV10": -0.36, "rev-vdW-DF2": -0.18, "RPBE": 0.56}, {"member": "bare Cu(110)", "note": "Its own record lists a doubt.", "r²SCAN+rVV10": -0.65, "rev-vdW-DF2": -0.46, "RPBE": 0.32}, {"member": "bare Cu(111)", "r²SCAN+rVV10": -0.11, "rev-vdW-DF2": 0.07, "RPBE": 0.87}, {"member": "bare Ir(111)", "r²SCAN+rVV10": -1.5, "rev-vdW-DF2": -1.34, "RPBE": -0.4}, {"member": "bare Mo(110)", "r²SCAN+rVV10": -1.49, "rev-vdW-DF2": -1.45, "RPBE": -0.64}, {"member": "bare Nb(110)", "r²SCAN+rVV10": -1.44, "rev-vdW-DF2": -1.21, "RPBE": -0.32}, {"member": "bare Ni(111)", "r²SCAN+rVV10": -0.79, "rev-vdW-DF2": -0.72, "RPBE": 0.17}, {"member": "bare Pd(111)", "note": "Its own record lists a doubt.", "r²SCAN+rVV10": -0.37, "rev-vdW-DF2": -0.38, "RPBE": 0.52}, {"member": "bare Pt(111)", "note": "Its own record lists a doubt.", "r²SCAN+rVV10": -1.0, "rev-vdW-DF2": -0.81, "RPBE": 0.12}, {"member": "bare Re(0001)", "r²SCAN+rVV10": -1.34, "rev-vdW-DF2": -1.24, "RPBE": -0.41}, {"member": "bare Rh(111)", "note": "Its own record lists a doubt.", "r²SCAN+rVV10": -1.23, "rev-vdW-DF2": -1.16, "RPBE": -0.24}, {"member": "bare Ru(0001)", "r²SCAN+rVV10": -1.49, "rev-vdW-DF2": -1.4, "RPBE": -0.47}, {"member": "bare Ta(110)", "r²SCAN+rVV10": -1.66, "rev-vdW-DF2": -1.32, "RPBE": -0.46}, {"member": "bare Ti(0001)", "note": "Only a part of the step has a saddle."}, {"member": "bare W(110)", "r²SCAN+rVV10": -1.67, "rev-vdW-DF2": -1.59, "RPBE": -0.77}], "agreement": {"margin": 0.03, "rev-vdW-DF2 against r²SCAN+rVV10": {"on_each_member's_sign": {"agree": 16, "disagree": 1}, "on_each_pair's_order": {"agree": 125, "disagree": 2, "too_close_to_tell": 9}, "mean_difference": 0.125, "mean_absolute_difference_as_percent_of_the_mean_size": 13.3, "mean_absolute_difference_in_changes_between_members_as_percent_of_their_mean_size": 12.5}, "RPBE against r²SCAN+rVV10": {"on_each_member's_sign": {"agree": 10, "disagree": 7}, "on_each_pair's_order": {"agree": 125, "disagree": 3, "too_close_to_tell": 8}, "mean_difference": 0.963, "mean_absolute_difference_as_percent_of_the_mean_size": 98.7, "mean_absolute_difference_in_changes_between_members_as_percent_of_their_mean_size": 17.8}}}, {"quantity": "the adsorption energy, in eV", "methods_and_checks": [{"for": ["bare Ag(111)", "bare Al(111)", "bare Au(111)", "bare Cu(100)", "bare Cu(110)", "bare Cu(111)", "bare Ir(111)", "bare Mo(110)", "bare Nb(110)", "bare Pt(111)", "bare Re(0001)", "bare Rh(111)", "bare Ru(0001)", "bare Ta(110)", "bare W(110)"], "about": "Plane-wave PAW DFT on slabs in the DFT code, with no zero-point terms. A learned potential proposed the structures, r²SCAN+rVV10 converged them, and any other method is a single point on those. This sort of step missed our check against measurements. Against 10 barriers from the gas to the dissociation of H₂, CH₄ and NH₃ on elemental metals, derived from experiments, r²SCAN+rVV10 was off by 0.34 eV on average (55% of their mean size), and too low in 9. Of 24 differences over 0.3 eV between those cases, r²SCAN+rVV10 had the right sign in 24, and was off by 0.26 eV (35%) on average. Most of the references are for a rigid face, where ours relaxes. That of H₂ on Ru is on the way in from the gas, where ours is a later saddle. No precursor was checked. RPBE has no dispersion term, so can put a state that dispersion binds, as it does a large adsorbed molecule, far too high. The methods' agreement is therefore also counted without it."}, {"for": ["bare Ni(111)", "bare Pd(111)", "bare Ti(0001)"], "about": "Plane-wave PAW DFT on slabs in the DFT code, with no zero-point terms. A learned potential proposed the structures, r²SCAN+rVV10 converged them, and any other method is a single point on those. This sort of step missed our check against measurements. Against 10 barriers from the gas to the dissociation of H₂, CH₄ and NH₃ on elemental metals, derived from experiments, r²SCAN+rVV10 was off by 0.34 eV on average (55% of their mean size), and too low in 9. Of 24 differences over 0.3 eV between those cases, r²SCAN+rVV10 had the right sign in 24, and was off by 0.26 eV (35%) on average. Most of the references are for a rigid face, where ours relaxes. That of H₂ on Ru is on the way in from the gas, where ours is a later saddle. No precursor was checked. The methods' agreement is therefore also counted without them."}], "members": [{"member": "bare Ag(111)", "r²SCAN+rVV10": -0.73, "rev-vdW-DF2": -0.58, "RPBE": 0.1}, {"member": "bare Al(111)", "note": "Its own record lists a doubt.", "r²SCAN+rVV10": -0.92, "rev-vdW-DF2": -0.85, "RPBE": -0.37}, {"member": "bare Au(111)", "r²SCAN+rVV10": -0.87, "rev-vdW-DF2": -0.74, "RPBE": -0.08}, {"member": "bare Cu(100)", "r²SCAN+rVV10": -1.22, "rev-vdW-DF2": -0.98, "RPBE": -0.2}, {"member": "bare Cu(110)", "note": "Its own record lists a doubt.", "r²SCAN+rVV10": -1.5, "rev-vdW-DF2": -1.23, "RPBE": -0.46}, {"member": "bare Cu(111)", "r²SCAN+rVV10": -0.98, "rev-vdW-DF2": -0.75, "RPBE": 0.05}, {"member": "bare Ir(111)", "r²SCAN+rVV10": -1.85, "rev-vdW-DF2": -1.59, "RPBE": -0.62}, {"member": "bare Mo(110)", "r²SCAN+rVV10": -1.89, "rev-vdW-DF2": -1.74, "RPBE": -0.92}, {"member": "bare Nb(110)", "r²SCAN+rVV10": -1.72, "rev-vdW-DF2": -1.54, "RPBE": -0.82}, {"member": "bare Ni(111)", "r²SCAN+rVV10": -1.44, "rev-vdW-DF2": -1.24, "RPBE": -0.34}, {"member": "bare Pd(111)", "note": "Its own record lists a doubt.", "r²SCAN+rVV10": -1.31, "rev-vdW-DF2": -1.24, "RPBE": -0.49}, {"member": "bare Pt(111)", "note": "Its own record lists a doubt.", "r²SCAN+rVV10": -1.71, "rev-vdW-DF2": -1.5, "RPBE": -0.74}, {"member": "bare Re(0001)", "r²SCAN+rVV10": -1.73, "rev-vdW-DF2": -1.54, "RPBE": -0.69}, {"member": "bare Rh(111)", "note": "Its own record lists a doubt.", "r²SCAN+rVV10": -1.72, "rev-vdW-DF2": -1.55, "RPBE": -0.57}, {"member": "bare Ru(0001)", "r²SCAN+rVV10": -1.89, "rev-vdW-DF2": -1.71, "RPBE": -0.76}, {"member": "bare Ta(110)", "r²SCAN+rVV10": -1.89, "rev-vdW-DF2": -1.64, "RPBE": -0.95}, {"member": "bare Ti(0001)", "note": "Its own record lists a doubt. The program warned of one of its states in rev-vdW-DF2.", "r²SCAN+rVV10": -1.4, "rev-vdW-DF2": -1.64, "RPBE": -0.79}, {"member": "bare W(110)", "r²SCAN+rVV10": -2.04, "rev-vdW-DF2": -1.84, "RPBE": -1.02}], "agreement": {"margin": 0.03, "rev-vdW-DF2 against r²SCAN+rVV10": {"on_each_member's_sign": {"agree": 18, "disagree": 0}, "on_each_pair's_order": {"agree": 131, "disagree": 8, "too_close_to_tell": 14}, "mean_difference": 0.162, "mean_absolute_difference_as_percent_of_the_mean_size": 12.6, "mean_absolute_difference_in_changes_between_members_as_percent_of_their_mean_size": 23.0}, "RPBE against r²SCAN+rVV10": {"on_each_member's_sign": {"agree": 16, "disagree": 2}, "on_each_pair's_order": {"agree": 125, "disagree": 14, "too_close_to_tell": 14}, "mean_difference": 0.952, "mean_absolute_difference_as_percent_of_the_mean_size": 63.9, "mean_absolute_difference_in_changes_between_members_as_percent_of_their_mean_size": 42.9}}}, {"quantity": "the reaction energy, in eV", "methods_and_checks": [{"for": ["bare Ag(111)", "bare Al(111)", "bare Au(111)", "bare Cu(100)", "bare Cu(110)", "bare Cu(111)", "bare Ir(111)", "bare Mo(110)", "bare Nb(110)", "bare Pt(111)", "bare Re(0001)", "bare Rh(111)", "bare Ru(0001)", "bare Ta(110)", "bare W(110)"], "about": "Plane-wave PAW DFT on slabs in the DFT code, with no zero-point terms. A learned potential proposed the structures, r²SCAN+rVV10 converged them, and any other method is a single point on those. This sort of step missed our check against measurements. Against 10 barriers from the gas to the dissociation of H₂, CH₄ and NH₃ on elemental metals, derived from experiments, r²SCAN+rVV10 was off by 0.34 eV on average (55% of their mean size), and too low in 9. Of 24 differences over 0.3 eV between those cases, r²SCAN+rVV10 had the right sign in 24, and was off by 0.26 eV (35%) on average. Most of the references are for a rigid face, where ours relaxes. That of H₂ on Ru is on the way in from the gas, where ours is a later saddle. No precursor was checked. RPBE has no dispersion term, so can put a state that dispersion binds, as it does a large adsorbed molecule, far too high. The methods' agreement is therefore also counted without it."}, {"for": ["bare Ni(111)", "bare Pd(111)", "bare Ti(0001)"], "about": "Plane-wave PAW DFT on slabs in the DFT code, with no zero-point terms. A learned potential proposed the structures, r²SCAN+rVV10 converged them, and any other method is a single point on those. This sort of step missed our check against measurements. Against 10 barriers from the gas to the dissociation of H₂, CH₄ and NH₃ on elemental metals, derived from experiments, r²SCAN+rVV10 was off by 0.34 eV on average (55% of their mean size), and too low in 9. Of 24 differences over 0.3 eV between those cases, r²SCAN+rVV10 had the right sign in 24, and was off by 0.26 eV (35%) on average. Most of the references are for a rigid face, where ours relaxes. That of H₂ on Ru is on the way in from the gas, where ours is a later saddle. No precursor was checked. The methods' agreement is therefore also counted without them."}], "members": [{"member": "bare Ag(111)", "r²SCAN+rVV10": -0.97, "rev-vdW-DF2": -0.57, "RPBE": 0.33}, {"member": "bare Al(111)", "note": "Its own record lists a doubt.", "r²SCAN+rVV10": -3.35, "rev-vdW-DF2": -3.21, "RPBE": -2.44}, {"member": "bare Au(111)", "r²SCAN+rVV10": -0.62, "rev-vdW-DF2": -0.26, "RPBE": 0.82}, {"member": "bare Cu(100)", "r²SCAN+rVV10": -2.81, "rev-vdW-DF2": -2.32, "RPBE": -1.48}, {"member": "bare Cu(110)", "note": "Its own record lists a doubt.", "r²SCAN+rVV10": -3.3, "rev-vdW-DF2": -2.8, "RPBE": -2.03}, {"member": "bare Cu(111)", "r²SCAN+rVV10": -2.11, "rev-vdW-DF2": -1.63, "RPBE": -0.73}, {"member": "bare Ir(111)", "r²SCAN+rVV10": -2.76, "rev-vdW-DF2": -2.43, "RPBE": -1.41}, {"member": "bare Mo(110)", "r²SCAN+rVV10": -4.68, "rev-vdW-DF2": -4.39, "RPBE": -3.45}, {"member": "bare Nb(110)", "r²SCAN+rVV10": -5.1, "rev-vdW-DF2": -4.55, "RPBE": -3.61}, {"member": "bare Ni(111)", "r²SCAN+rVV10": -3.08, "rev-vdW-DF2": -2.63, "RPBE": -1.66}, {"member": "bare Pd(111)", "note": "Its own record lists a doubt.", "r²SCAN+rVV10": -2.12, "rev-vdW-DF2": -1.97, "RPBE": -0.89}, {"member": "bare Pt(111)", "note": "Its own record lists a doubt.", "r²SCAN+rVV10": -2.47, "rev-vdW-DF2": -2.06, "RPBE": -1.03}, {"member": "bare Re(0001)", "r²SCAN+rVV10": -3.82, "rev-vdW-DF2": -3.44, "RPBE": -2.46}, {"member": "bare Rh(111)", "note": "Its own record lists a doubt.", "r²SCAN+rVV10": -3.1, "rev-vdW-DF2": -2.81, "RPBE": -1.78}, {"member": "bare Ru(0001)", "r²SCAN+rVV10": -3.6, "rev-vdW-DF2": -3.32, "RPBE": -2.3}, {"member": "bare Ta(110)", "note": "In RPBE another of its products lies lower.", "r²SCAN+rVV10": -5.2, "rev-vdW-DF2": -4.57, "RPBE": -3.63}, {"member": "bare Ti(0001)", "note": "Its own record lists a doubt. The program warned of one of its states in rev-vdW-DF2.", "r²SCAN+rVV10": -5.46, "rev-vdW-DF2": -5.38, "RPBE": -4.27}, {"member": "bare W(110)", "r²SCAN+rVV10": -4.93, "rev-vdW-DF2": -4.58, "RPBE": -3.63}], "agreement": {"margin": 0.03, "rev-vdW-DF2 against r²SCAN+rVV10": {"on_each_member's_sign": {"agree": 18, "disagree": 0}, "on_each_pair's_order": {"agree": 146, "disagree": 1, "too_close_to_tell": 6}, "mean_difference": 0.364, "mean_absolute_difference_as_percent_of_the_mean_size": 11.0, "mean_absolute_difference_in_changes_between_members_as_percent_of_their_mean_size": 10.4}, "RPBE against r²SCAN+rVV10": {"on_each_member's_sign": {"agree": 16, "disagree": 2}, "on_each_pair's_order": {"agree": 146, "disagree": 1, "too_close_to_tell": 6}, "mean_difference": 1.32, "mean_absolute_difference_as_percent_of_the_mean_size": 40.1, "mean_absolute_difference_in_changes_between_members_as_percent_of_their_mean_size": 9.3}}}]}